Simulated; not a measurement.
{"formula": "V3Se4", "space_group": "C2/m", "property": "magnetocrystalline anisotropy and orbital moments", "method": {"name": "r²SCAN with spin–orbit coupling, in the projected form, by second variation, summed by tetrahedra, without the spins' canting", "program": "dft", "known_error": "On 20 ferromagnetic metals in our tests, given their measured structures and orders, it had the measured easy direction for 16 and the anisotropy constant within a factor of two for 10, but another order can reverse its sign. r²SCAN has no unique form for spins that can tilt. On 60 random magnets with small cells, in the DFT code but with smearing, older PAW data and coarser k-meshes, the spin–orbit part in its multicollinear form, which we trust less, differed from the projected form's by a median of 21%, and had the other sign for 6."}, "notes": ["These values belong to the calculated collinear order, which may well not be the real one, and another order would have others.", "The anisotropy is for 0 K, and includes the dipolar energy. We haven't tested the orbital moments against measurements.", "The remaining notes are on the crystal's structure and ground state.", "r²SCAN can give a metal moments that are too large, or that the real one lacks, and can choose the wrong order.", "r²SCAN's large moments on V made several metals' volumes over 5% too large in our tests."], "caution": "The crystal's structure or ground state is in some doubt; see the notes after the results.", "values": {"anisotropy_constant_MJ_per_m3": 0.33, "anisotropy_energy_meV_per_magnetic_atom": 0.093, "easy_axis": "[−0.72 1 −0.68]", "hard_axis": "[0.13 1 0.29]", "direction_is_clear_of_the_k_point_error": true, "orbital_moments_μB": {"spins along [−0.72 1 −0.68]": {"V1": -0.019, "V2": -0.019, "Se1": 0.005}, "spins along [−0.06 −0.47 1]": {"V1": -0.01, "V2": -0.014, "Se1": 0.003}}}, "structure": {"cell": {"a": 13.31, "b": 3.6, "c": 6.352, "beta": 116.9}, "sites": [["V", "2a", 0, 0, 0], ["V", "4i", 0.2569, 0, 0.2913], ["Se", "4i", 0.1147, 0, 0.448], ["Se", "4i", 0.3647, 0, 0.0259]], "relaxed_in": "r²SCAN", "starting_structure": "a measured one from the Crystallography Open Database"}, "ground_state": {"method": "r²SCAN", "program": "dft", "energy_above_hull_meV_per_atom": 0, "magnetic_order": "antiferromagnetic"}, "notes_on_the_results": {"notes": ["In the calculated order, spins are parallel out to 3.06 Å, and opposed in half of the V2–V2 pairs at 3.28 Å and in all of the V1–V1 pairs at 3.60 Å. An element's sites are numbered as they come in the structure. The real crystal's pattern can be another.", "Spin–orbit coupling is added to the collinear state by second variation. In r²SCAN the spin moments within atomic spheres are V1 ±2.00, V2 ±1.88, Se1 ±0.06 μB.", "The easiest direction is [−0.72 1 −0.68]. Spins along [−0.06 −0.47 1] cost 0.093 meV per magnetic atom more, and along [0.13 1 0.29], the hardest, 0.188. The barrier between the first two is K = 0.330 MJ/m³, to within about 0.002 from the k-points and how they are summed. The order has less symmetry than the crystal, and this is for the domain whose spins are reversed by the shortest step along [110] and kept by that along [1 −1 0].", "In meV per magnetic atom, the energy along [−0.06 −0.47 1] less that along [−0.72 1 −0.68] is made of +0.084 from spin–orbit coupling in second variation with smearing, +0.001 from removing the smearing and +0.008 from the dipolar fields between the atoms (without a sample's shape). Half the change in each element's spin–orbit energy is V +0.042, Se +0.040. That splits what two elements cause together equally between them, and would add up to the first part if second order were exact.", "Orbital moments are means over a site's atoms, projected on orthogonalised (Löwdin) atomic orbitals, in second variation, and positive where parallel to the atom's spin.", "The dipolar part is summed over the spin density of the run without spin–orbit coupling. It leaves out each atom's field on itself, taking an atom to be all the points that lie nearest to it. With touching spheres as the atoms, it would be +0.007 meV per magnetic atom, in place of +0.008.", "In its projected form, r²SCAN sees the spin density only along the direction that is being tested, so a tilt of the spins away from that direction has no exchange field. Symmetry lets the spins cant when they lie along some of these directions. The projected form leaves out the energy of that canting, which can exceed the whole anisotropy, and reverse its sign.", "The finest k-mesh has 1,440 points. The directions' energies are summed on it by tetrahedra, which have no smearing but converge more slowly with the k-mesh. The density, the spin and orbital moments and the elements' shares have a Gaussian smearing of 0.1 eV. The PAW data and the cutoff, of 495 eV, are the defaults of the DFT code.", "The remaining notes are on the crystal's structure and ground state.", "Its volume ends 6% larger than in the measured structure from which it began, which is beyond the usual error.", "In its magnetic order, a distortion strains the crystal by up to 1.1% and shifts atoms by up to 0.04 Å, which is averaged out in the structure that is given.", "The ground state's bands, in r²SCAN, touch or overlap only slightly, and that functional can close a real gap."]}, "run_times": {"this_property": ["r²SCAN single point (14 atoms, 180 k-points, spin-polarised): 14 s on 16 vCPUs (Intel Xeon).", "NumPy and SciPy, dipolar sum over the spin density: 2 s on 16 vCPUs (Intel Xeon).", "r²SCAN single point with force-theorem magnetic anisotropy, continued from the converged state (14 atoms, 180 k-points, 1,440-point k-mesh for the non-self-consistent bands, spin-polarised): 5.3 min on 16 vCPUs (Intel Xeon).", "Together these used 89 vCPU-minutes."]}}